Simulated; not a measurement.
{"formula": "BaIn2O4", "space_group": "P2_1/c", "property": "relaxed structure and ground state", "method": {"name": "PBE+D3", "program": "dft", "in_general": "The crystal is relaxed with density functional theory in a plane-wave PAW code, using PBE+D3, with spin. That is PBE, a GGA functional, with the D3(BJ) correction for dispersion forces. DFT starts from a learned potential's guess (PET-MAD or PET-OMat) where that lies near the starting structure, and from the starting structure too where the guess goes far. A few collinear magnetic orders are tried wherever a moment survives, and the relaxation keeps the starting symmetry unless such an order lowers it. All this is at 0 K, for perfectly ordered crystals, without zero-point energy, spin–orbit coupling or a Hubbard U."}, "structure": {"cell": {"a": 10.463, "b": 5.878, "c": 14.527, "beta": 109.86}, "sites": [["Ba", "4e", 0.0805, 0.2456, 0.4398], ["Ba", "4e", 0.2453, 0.7437, 0.3092], ["In", "4e", 0.082, 0.2444, 0.1867], ["In", "4e", 0.2725, 0.7488, 0.5696], ["In", "4e", 0.3792, 0.2458, 0.6927], ["In", "4e", 0.4441, 0.2459, 0.4456], ["O", "4e", 0.0094, 0.0262, 0.2719], ["O", "4e", 0.0907, 0.6892, 0.4462], ["O", "4e", 0.1883, 0.045, 0.6127], ["O", "4e", 0.2157, 0.5095, 0.6563], ["O", "4e", 0.2826, 0.1961, 0.8169], ["O", "4e", 0.3664, 0.5785, 0.9782], ["O", "4e", 0.4183, 0.0537, 0.0653], ["O", "4e", 0.4622, 0.5961, 0.1903]], "relaxed_in": "PBE+D3", "starting_structure": "a calculated one from the Materials Project", "before_relaxation": {"space_group": "P2_1/c", "cell": {"a": 10.577, "b": 5.93, "c": 14.674, "beta": 109.97}, "sites": [["Ba", "4e", 0.0797, 0.2437, 0.4388], ["Ba", "4e", 0.2447, 0.7424, 0.3093], ["In", "4e", 0.0822, 0.2426, 0.1863], ["In", "4e", 0.2733, 0.7492, 0.5704], ["In", "4e", 0.3788, 0.2457, 0.6939], ["In", "4e", 0.4443, 0.2461, 0.4468], ["O", "4e", 0.0093, 0.0172, 0.2682], ["O", "4e", 0.0907, 0.6934, 0.4469], ["O", "4e", 0.1883, 0.0432, 0.6146], ["O", "4e", 0.2167, 0.5073, 0.6556], ["O", "4e", 0.2835, 0.2016, 0.8177], ["O", "4e", 0.3674, 0.5788, 0.9798], ["O", "4e", 0.4186, 0.0523, 0.0652], ["O", "4e", 0.4602, 0.5962, 0.1917]]}}, "values": {"volume_Å3_per_atom": 15.01, "density_g_per_cm3": 6.81, "formation_energy_eV_per_atom": -1.952, "band_gap_eV": 1.35, "least_direct_gap_eV": 1.35, "magnetic_order": "none"}, "notes_on_the_results": {"notes": ["Relaxed BaIn₂O₄: space group P2_1/c, 56 atoms in the primitive cell, 15.01 Å³ per atom, 6.81 g/cm³", "Neighbours: Ba1 has 11 O at 2.61 to 3.43 Å [1 more O at 3.58 Å]. Ba2 has 9 O at 2.57 to 3.40 Å [1 more O at 3.55 Å]. In1 has 6 O at 2.10 to 2.32 Å [InO₆ octahedron, uneven bonds, angles 79 to 97°]. In2 has 6 O at 2.10 to 2.36 Å [InO₆ octahedron, uneven bonds, angles 78 to 105°]. In3 has 6 O at 2.14 to 2.37 Å. In4 has 6 O (5 at 2.08 to 2.35 and 1 at 2.64 Å). O1 has 2 In at 2.10 Å (161° apart) and 4 Ba (3 at 2.63 to 2.87 and 1 at 3.33 Å). O2 has 2 In at 2.15 and 2.17 Å (161° apart) and 4 Ba at 2.61 to 3.27 Å. O3 and O4 have 3 In at 2.10 to 2.27 Å and 3 Ba (1 at 2.58 to 2.66 and 2 at 3.15 to 3.36 Å). O5 has 3 In (1 at 2.08, 1 at 2.32 and 1 at 2.37 Å) and 2 Ba at 2.61 and 3.22 Å. O6 has 3 In (1 at 2.15, 1 at 2.16 and 1 at 2.19 Å) and 2 Ba at 2.57 and 3.43 Å. O7 has 4 In at 2.19 to 2.36 Å. O8 has 4 In (3 at 2.14 to 2.34 and 1 at 2.64 Å) and 1 Ba at 3.40 Å. The shortest In–In distance is 3.05 Å and Ba–In 3.44 Å.", "Formation energy: −1.952 eV per atom, from bcc Ba (space group Im-3m), fcc In (space group Fm-3m, not its usual form) and O₂ molecules.", "Magnetism: no moments survive from a start with parallel spins.", "Band gap (PBE+D3): 1.35 eV, direct, at Γ."]}, "run_times": {"this_calculation": ["The learned potential PET-MAD, first guess at the structure, which DFT may not use (56 atoms): 16 s on 4 vCPUs (Intel Xeon).", "PBE+D3 single point, 2 runs (56 atoms): 26 s (12 k-points, spin-polarised) and 32 s (48 k-points) on 16 vCPUs.", "PBE+D3 relaxation (56 atoms, 12 k-points, 6 steps): 49 s on 16 vCPUs (Intel Xeon).", "PBE+D3 single point with band energies, 2 runs (56 atoms, 12 k-points): 21 s (bands at 5 k-points) and 25 s (bands at 40 k-points) on 16 vCPUs.", "s-dftd3, D3 dispersion energies at several volumes (56 atoms): 1 s on 4 vCPUs (AMD EPYC).", "Together these used 42 vCPU-minutes."]}}